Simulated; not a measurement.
{"material": "amorphous Ge₃₀Sb₁₉Sn₁₂Te₃₉", "nominal_atomic_percent": {"Ge": 30.0, "Sb": 19.0, "Sn": 12.0, "Te": 39.0}, "how_its_cells_were_made": "A learned potential (a NEP) cooled 6 melts of about 100 atoms (starting temperature 1200 K) at 0.7 K/ps, under 0.3 GPa, and another, PET-MAD, annealed them. VASP, in r²SCAN+rVV10 without spin, then relaxed each glass's atoms and volume at 0 K. The melts were cooled under a load, which was chosen to bring six trial glasses near their measured densities. So fast a quench leaves more disorder than a real glass has, and the composition may really crystallise or unmix.", "cell": "Number 2 of 6. One cell's values scatter about the glass's.", "atoms_in_the_cell": {"Ge": 31, "Sb": 20, "Sn": 12, "Te": 40}, "structure": {"method": "A learned potential's quench, last relaxed in r²SCAN+rVV10 by our DFT code.", "cubic_cell_side_angstrom": 14.822, "positions_angstrom": {"Ge": [[13.92, 8.18, 10.64], [1.09, 6.93, 11.34], [4.84, 4.83, 7.55], [2.2, 1.5, 13.99], [9.83, 1.25, 9.62], [3.82, 10.84, 14.21], [8.4, 3.75, 11.96], [10.24, 9.21, 3.1], [5.7, 8.66, 8.9], [4.99, 14.51, 5.89], [11.14, 9.45, 0.81], [0.32, 5.55, 13.23], [1.21, 13.28, 7.07], [11.41, 3.51, 4.25], [4.88, 14.05, 12.88], [9.45, 8.28, 10.56], [13.42, 12.18, 12.6], [7.22, 2.6, 5.62], [1.58, 6.66, 3.55], [14.0, 4.92, 8.52], [0.31, 9.99, 14.34], [3.52, 1.13, 11.84], [11.79, 12.65, 14.56], [12.96, 9.64, 12.41], [7.15, 5.66, 12.83], [13.8, 14.17, 2.83], [10.64, 10.19, 11.75], [11.86, 1.79, 6.08], [5.69, 2.27, 14.24], [9.46, 1.66, 7.06], [3.6, 7.77, 1.15]], "Sb": [[3.35, 8.09, 12.12], [12.08, 7.58, 14.03], [7.35, 0.27, 10.22], [9.58, 11.06, 14.13], [3.41, 10.39, 5.8], [2.66, 6.8, 7.49], [13.77, 2.13, 11.38], [3.1, 9.0, 9.42], [4.77, 5.58, 11.47], [11.3, 0.76, 11.91], [2.66, 4.2, 13.67], [0.38, 7.93, 5.74], [10.18, 2.8, 13.68], [12.71, 4.56, 12.51], [14.04, 5.34, 5.86], [12.2, 6.13, 10.15], [10.43, 12.43, 10.24], [1.66, 5.01, 9.56], [6.06, 2.55, 11.45], [7.56, 13.73, 12.72]], "Sn": [[7.28, 11.86, 8.08], [10.9, 12.35, 5.03], [9.73, 5.02, 1.02], [14.48, 3.68, 1.01], [8.27, 14.75, 2.9], [6.38, 9.67, 3.03], [8.47, 6.84, 5.97], [11.47, 8.34, 7.48], [1.9, 11.9, 10.31], [2.5, 2.14, 7.84], [2.17, 12.9, 2.54], [2.69, 1.28, 1.96]], "Te": [[8.73, 7.7, 13.13], [9.54, 3.92, 9.66], [14.37, 1.14, 13.96], [1.05, 12.5, 13.34], [13.15, 13.22, 10.18], [3.72, 12.36, 7.87], [0.82, 11.58, 4.98], [5.82, 9.08, 0.21], [1.96, 4.51, 5.31], [6.39, 9.5, 6.46], [2.74, 4.35, 1.66], [8.53, 7.2, 3.04], [2.38, 0.38, 5.54], [13.12, 14.29, 5.56], [10.73, 5.01, 6.31], [12.46, 5.24, 2.58], [5.67, 1.33, 3.69], [9.06, 3.0, 3.13], [13.64, 2.31, 8.04], [7.32, 10.0, 10.52], [13.26, 11.01, 1.34], [14.07, 9.42, 8.37], [8.7, 11.47, 2.97], [5.56, 2.0, 7.81], [12.38, 9.13, 4.76], [4.72, 13.18, 0.54], [6.22, 5.09, 5.22], [4.07, 7.66, 3.79], [4.74, 12.18, 3.96], [11.45, 14.65, 1.48], [14.57, 7.17, 0.45], [6.55, 4.72, 0.38], [4.56, 11.82, 11.54], [10.2, 11.08, 7.73], [8.06, 0.95, 14.64], [1.84, 0.11, 10.06], [14.78, 1.84, 3.18], [6.64, 6.18, 9.2], [2.02, 10.02, 1.67], [8.7, 14.2, 5.84]]}}, "density": {"method": "The volume that VASP's r²SCAN+rVV10 gave after the learned potential's quench.", "known_error": "It was about 4% under the measured density in 32 chalcogenide glasses and films.", "g_per_cm3": 5.72}, "thermal_conductivity": {"method": "Calculated by the harmonic theory of Allen and Feldman, in r²SCAN+rVV10 without spin, by our plane-wave PAW DFT code. That relaxed the cell's atoms again at its volume, to 0.003 eV/Å, and found its force constants by perturbation theory, at 300 eV and Γ. They were interpolated to 4×4×4 wavevectors. The long-ranged forces of the Born charges are left out in this cell, where the filled and empty levels at that k-point, which may be a defect's, lie within 0.5 eV, and the levels there are smeared by 0.05 eV. A mode's diffusivity sums its couplings to the others by the heat flux, and we gave that sum's delta function a Gaussian's standard deviation of 0.3 meV, which is four spacings of the lower half of the modes. The modes have Bose–Einstein statistics, and the structure is frozen at every temperature. Anharmonicity, the long free paths of sound waves, any electrons' heat and a film's interfaces are left out.", "known_error": "It usually reads low, and it failed its check on changes. For about 35 chalcogenide glasses and films at room temperature, it gave a median of about 0.75 of the measured value, and 0.6 to 1.15 for eight in ten. Most bulk selenides read about 0.7, as did Ge₂Sb₂Te₅, the best-measured film, while one laboratory's films and two Te-rich glasses mostly read high. It followed the changes among bulk Ge–Ga–Se glasses, but among like tellurides it did worse than assuming none. Other temperatures are unchecked, and many such glasses soften or crystallise below 600 K.", "at_300_k_w_per_m_k": 0.161, "along_x_y_and_z_at_300_k_w_per_m_k": [0.16, 0.165, 0.16], "by_temperature_w_per_m_k": {"100 K": 0.151, "150 K": 0.157, "200 K": 0.16, "250 K": 0.161, "300 K": 0.161, "400 K": 0.162, "500 K": 0.162, "600 K": 0.163}}, "run_times": ["r²SCAN+rVV10 relaxation, perturbation theory and Allen–Feldman sums in our DFT code (103 atoms): 3,012 s on 16 vCPUs (AMD EPYC)."]}